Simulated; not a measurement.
{"formula": "Al4SnSe7", "space_group": "Pc", "property": "point defect", "of": {"defect": "In on Sn's site"}, "method": {"name": "DD-RSH-CAM supercell at one k-point, with the atoms held where r²SCAN+rVV10 left them after a search in PBEsol, and corrected for its size", "program": "VASP 6.6.1, with our DFT code for the band gap and the permittivities, and pydefect 0.10.1 for the correction", "known_error": "Seventeen donors' levels were 0.19 eV from measured ones on average, but the six deeper than 0.1 eV were 0.4 off and the worst 1.7."}, "notes": ["Charges from +1 to −1 were calculated, in a supercell of 48 atoms whose images lie 10.1 Å apart. There, at one mean-value k-point, away from Γ, VASP relaxed nine defect structures with PBEsol, and then, with r²SCAN+rVV10, the best at each charge that the defect held. A relaxation stops, often at its first step in the second functional, once it is predicted to gain under 4 meV more in the first or 8 meV in the second, and that gain is counted. One that runs out of steps may have up to 50 meV left. The size correction (after Kumagai and Oba) uses a static permittivity of 7.3 to 19.4 by axis.", "Only the nearest neighbours are listed, so longer bonds may be left out.", "The remaining notes are on the crystal's structure and ground state.", "The gap in r²SCAN+rVV10 is typically 20 to 30% too narrow, by our tests."], "caution": "Some of these results are doubtful; see the notes after them.", "structure": {"cell": {"a": 7.597, "b": 6.685, "c": 13.022, "beta": 106.45}, "sites": [["Al", "2a", 0, 0.0598, 0], ["Al", "2a", 0.2489, 0.4235, 0.5067], ["Al", "2a", 0.3708, 0.2467, 0.2404], ["Al", "2a", 0.5041, 0.0722, 0.0025], ["Sn", "2a", 0.8457, 0.3657, 0.1917], ["Se", "2a", 0.0914, 0.0582, 0.1922], ["Se", "2a", 0.2144, 0.2437, 0.9266], ["Se", "2a", 0.3669, 0.4165, 0.693], ["Se", "2a", 0.4807, 0.2654, 0.4364], ["Se", "2a", 0.6058, 0.053, 0.1946], ["Se", "2a", 0.7304, 0.2618, 0.9534], ["Se", "2a", 0.958, 0.2732, 0.4354]], "relaxed_in": "r²SCAN+rVV10", "starting_structure": "a guess, made by putting other elements into another crystal's structure, and relaxing or resizing it with learned potentials"}, "values": {"host_band_gap_eV": 3.65, "stable_charges": [1, 0, -1], "transition_levels": [{"charges": "+1/0", "above_valence_band_eV": 1.43, "below_conduction_band_eV": 2.22}, {"charges": "0/-1", "above_valence_band_eV": 1.53, "below_conduction_band_eV": 2.12}]}, "ground_state": {"method": "r²SCAN+rVV10", "program": "our DFT code", "energy_above_hull_meV_per_atom": 0, "magnetic_order": "none"}, "notes_on_the_results": {"notes": ["VASP then ran DD-RSH-CAM on three of the defect's structures and on the perfect cell, with the atoms held. Those are the states that were stable in r²SCAN or might become so, and the hybrid hasn't tested any other charge. The valence-band top is the perfect cell's highest level, moved by r²SCAN's step from its k-point to the true top, and the gap of 3.6 eV is DD-RSH-CAM's by our DFT code. These values leave out spin–orbit coupling, which narrows the ground state's gap by 0.07 eV. DD-RSH-CAM's share of exact exchange falls from 100% at short range to 18% at long range, which is the inverse of the crystal's electronic permittivity, and is half way between at 0.4 Å.", "As the Fermi level rises through the gap, the defect's charge goes from +1 to 0, then −1. (+1/0) lies 1.43 eV above the valence-band top and 2.22 eV below the conduction-band bottom. (0/−1) lies 1.53 eV above the valence-band top and 2.12 eV below the conduction-band bottom.", "Counting from the valence-band top, the study from r²SCAN+rVV10's energies, in HSE06's gap of 3.2 eV, has (+1/0) at 0.98 eV; (0/−1) at 1.15 eV. That puts (+1/0) 2.23 eV and (0/−1) 2.06 eV below HSE06's conduction-band bottom.", "At a charge of −1, it has 4 Se at 3.05 to 3.33 Å, where Sn had 4 Se at 2.78 to 3.11 Å, and lies 0.5 Å off the site. At a charge of 0, with one unpaired electron and 54% of the atoms' spin on one In, it has 4 Se at 2.74 to 3.03 Å, where Sn had 4 Se at 2.78 to 3.11 Å. At a charge of +1, it has 5 Se at 2.62 to 3.15 Å, where Sn had 4 Se at 2.78 to 3.11 Å, and lies 0.7 Å off the site, and one Se atom has moved 0.8 Å towards the defect's site.", "The charge 0 is stable by only 0.05 eV, which is within this method's error, so it may not be stable at all."]}, "run_times": {"this_property": ["Our DFT code, r²SCAN DFPT permittivity and Born charges with their ground state (24 atoms, 24 k-points, further k-points of its own for the field's response): 96 s on 16 vCPUs (AMD EPYC).", "Our DFT code, RPA@r²SCAN dielectric matrix at one q-point with its ground state (24 atoms, 2 k-points, 2,646 empty bands, 100 eV screening cutoff): 3.0 min on 16 vCPUs (AMD EPYC).", "Our DFT code, DD-RSH-CAM single point (24 atoms, 18 k-points): 3.3 min on 32 vCPUs (AMD EPYC).", "Our DFT code, DD-RSH-CAM's screened stand-in single point with band energies (24 atoms, 18 k-points, bands at 5 k-points): 4.8 min on 32 vCPUs (AMD EPYC).", "Our DFT code, r²SCAN single point (24 atoms, 18 k-points): 26 s on 4 vCPUs (AMD EPYC).", "Our DFT code, r²SCAN single point (24 atoms, 72 k-points): 26 s on 16 vCPUs (AMD EPYC).", "Our DFT code, r²SCAN single point with band energies, 5 runs (24 atoms): from 15 s (18 k-points, bands at 8 k-points) to 51 s (18 k-points, bands at 69 k-points) on 16 vCPUs (AMD EPYC), summing to 2.4 min.", "Our DFT code, HSE06 single point with band energies (24 atoms, 18 k-points, bands at 5 k-points): 4.8 min on 32 vCPUs (AMD EPYC).", "Our DFT code, r²SCAN DFPT Γ-point phonons, permittivity and Born charges with their ground state (24 atoms, 18 k-points, further k-points of its own for the field's response): 2.7 min on 16 vCPUs (AMD EPYC).", "Our DFT code, r²SCAN DFPT Γ-point phonons with their ground state (24 atoms, 60 k-points): 3.5 min on 16 vCPUs (AMD EPYC).", "pydefect, finite-size charge corrections, 10 runs: 2 s each on 4 vCPUs (Intel Xeon), summing to 20 s.", "Its runs, timed or not, include those on the perfect crystal, and the semilocal search for the defect's structures."]}}